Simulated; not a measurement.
{"formula": "Cu3Ge", "space_group": "Pmmn", "property": "core-level shift in X-ray photoemission", "of": {"line": "Ge 3d", "reference": "germanium, in space group 227"}, "method": {"name": "r²SCAN without spin–orbit coupling, with a core electron lifted to the Fermi level on one atom in a supercell of 32 atoms, and the valence electrons relaxed (ΔSCF). Our own script subtracts the reference crystal's result", "program": "VASP 6.6.1, with our DFT code and pydefect 0.10.1 for a charged supercell's images", "known_error": "In our tests on 43 lines of metals it missed the measured shifts by 0.3 eV on average, and Pd's and Pt's in intermetallics were about 0.6 too high."}, "notes": ["The reference is counted from its valence band's top, so the shift is higher than it would be from its Fermi level, by up to its gap. The reference's hole is corrected for its periodic images, and that is subtracted with it.", "A positive shift is a higher binding energy than the reference's. The initial-state part is from the level's depth in the ground state, and the screening part is positive where the hole is screened less well than in the reference. Satellites, vibrations and surfaces are left out.", "The level's depth is from the crystal's own cell, and the screening part from two runs of the supercell with the same settings, with the hole and without. There the hole's atom is a species of its own, and the others may have softer PAW files.", "The reference was calculated at its measured structure."], "values": {"binding_energy_from_the_fermi_level_eV": 29.13, "binding_energy_shift_eV": -0.23, "initial_state_part_eV": 0.23, "screening_part_eV": -0.46, "counted_from": "the Fermi level", "reference_counted_from": "the valence band's top"}, "structure": {"origin_choice": 2, "cell": {"a": 4.173, "b": 5.237, "c": 4.527}, "sites": [["Cu", "2a", 0.25, 0.25, 0.1648], ["Cu", "4e", 0.25, 0.0014, 0.6638], ["Ge", "2b", 0.25, 0.75, 0.1755]], "relaxed_in": "r²SCAN", "starting_structure": "a calculated one from the Materials Project"}, "ground_state": {"method": "r²SCAN", "program": "our DFT code", "energy_above_hull_meV_per_atom": 15, "magnetic_order": "none"}, "run_times": {"this_property": ["Our DFT code, r²SCAN DFPT permittivity and Born charges with their ground state (2 atoms, 9×9×9 k-mesh, 9×9×9 k-mesh for the density and further k-points of its own for the field's response): 6 s on 4 vCPUs (AMD EPYC).", "pydefect, image-charge correction: 3 s on 4 vCPUs (AMD EPYC).", "Its runs, timed or not, include those on its reference."]}}